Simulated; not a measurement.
{"formula": "SrRhGe3", "space_group": "I4mm", "property": "phonon-limited electrical resistivity", "method": {"name": "Harmonic phonons and their coupling to the electrons by linear response in r²SCAN, without spin–orbit coupling, and then the Boltzmann equation, whose result our own script scales to the converged plasma energy", "program": "dft", "known_error": "In our tests it gave 0.35 to 1.6 times the measured resistivities of 37 compounds, and typically 0.85 times."}, "notes": ["The mesh of phonons stands for a supercell 13 Å wide. The electrons' smearing of 0.4 eV, with which the phonons were calculated, can hide a weak charge-density wave. For the sums over the Fermi surface, the phonons and their coupling were interpolated onto a much denser mesh.", "The resistivity that is given without an axis is the inverse of the conductivity's mean over directions, the mean free path is a mean too, and the plasma energy a root mean square.", "In our tests on 20 superconductors, λ in r²SCAN was typically 1.5 times the value inferred from experiment."], "caution": "Some of these results are doubtful; see the notes after them.", "values": {"resistivity_300K_microohm_cm": 28, "resistivity_by_axis_300K_microohm_cm": {"a": 31, "c": 23}, "resistivity_rise_300K_percent_per_K": 0.36, "resistivity_77K_microohm_cm": 4.8, "resistivity_of_8nm_wire_along_best_of_three_axes_300K_microohm_cm": 38, "current_weighted_mean_free_path_300K_nm": 7.6, "drude_lifetime_300K_fs": 9.9, "electronic_thermal_conductivity_by_wiedemann_franz_300K_W_per_m_K": 26, "plasma_energy_eV": 4.2, "plasma_energy_by_axis_eV": {"a": 4.0, "c": 4.7}, "root_mean_square_fermi_speed_1e6_m_per_s": 0.63, "states_of_both_spins_at_fermi_level_per_eV_per_atom": 0.34, "electron_phonon_coupling_lambda": 0.45, "transport_electron_phonon_coupling": 0.43, "phonon_energy_below_which_half_of_the_transport_coupling_lies_meV": 14, "phonon_energy_below_which_half_of_the_resistivity_at_77K_lies_meV": 13}, "structure": {"cell": {"a": 4.454, "c": 10.135}, "sites": [["Sr", "2a", 0, 0, 0], ["Rh", "2a", 0, 0, 0.351], ["Ge", "2a", 0, 0, 0.5904], ["Ge", "4b", 0, 0.5, 0.2468]], "relaxed_in": "r²SCAN", "starting_structure": "a calculated one from the Open Quantum Materials Database"}, "ground_state": {"method": "r²SCAN", "program": "dft", "energy_above_hull_meV_per_atom": 0, "magnetic_order": "none"}, "notes_on_the_results": {"notes": ["In μΩ cm, the resistivity is 1207 times the transport coupling, λ_tr, over the square of the plasma energy in eV, times 0.97 for how fully 300 K excites the phonons, and times 0.98 for the rest: the current favours the states that scatter least, and the bands change within kT of the Fermi level. The rise with temperature and the value at 77 K are by Ziman's formula, which at 77 K lay 10 to 80% above the full Boltzmann equation in our tests.", "The wire is a square one along c, the best of three directions at right angles, whose walls scatter every electron diffusely. Wires in other directions may differ: in our two tests on cubic metals, they gave up to 7% more in NiAl, and about twice as much in ReO₃.", "The mean free path isn't scaled to the converged plasma energy, and its convergence with the mesh for the Fermi surface wasn't checked. With an eighth of the points on the mesh for the Fermi surface, the resistivity comes out within 1%, and the wire's differs by under 1%. The full mesh's density of states is within 3% of the converged one. The phonons' own mesh wasn't refined. At q = (0.5, 0, 0.5) in the reciprocal axes of the cell that is given, where a distortion would double the primitive cell, the phonons are merely interpolated, so an instability there could be missed."]}, "run_times": {"this_property": ["r²SCAN single point, 2 runs (5 atoms): 5 s (5×5×5 k-mesh) and 11 s (864 k-points) on 4 vCPUs (AMD EPYC).", "r²SCAN relaxation (5 atoms, 400 k-points, 2 steps): 9 s on 4 vCPUs (AMD EPYC).", "r²SCAN DFPT electron–phonon coupling with its ground state, Boltzmann resistivity and Eliashberg equations (5 atoms, 432 k-points, 16-point q-mesh, 8,192-point fine k- and q-mesh): 37 min on 16 vCPUs (AMD EPYC).", "Together these used 9.8 vCPU-hours."]}}